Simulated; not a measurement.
{"formula": "YSbSe3", "space_group": "P2_1/m", "property": "doping limits", "method": {"name": "r²SCAN+rVV10 supercells of the charged native defects, at one k-point, corrected for their size, and set against HSE06's band edges", "program": "VASP 6.6.1, with our DFT code for the band edges and the permittivity, and pydefect 0.10.1 for the correction", "known_error": "Where two crystals' limits differed by 0.75 eV or more, the one with the lower value had reached the higher measured carrier density in 26 of 26 p-type pairs, mostly against three oxides, and 36 of 47 n-type ones, and in wide gaps the limits can be too hopeful by 0.7 eV or more."}, "notes": ["The limits are from vacancies of Y, Sb and Se; interstitial Y, Sb and Se; the antisites Se on Y, Se on Sb, Y on Se, Sb on Y and Sb on Se. Net charges are in brackets, with any spin. With its electrons paired, each is taken at its usual charges, or, if it has none, at growing charges of both signs, up to one that is too great for it, and beyond 4 only as far as its ions' full charges lead. Unpaired electrons are tried where one of those states has a level for them. A listed state needn't be the defect's stable one anywhere in the gap, and at a high charge may include carriers that the host traps beside it. The supercell has 50 atoms, and its images lie 10.9 Å apart. There, at one mean-value k-point, away from Γ, VASP relaxed 76 defect structures with PBEsol, and then, with r²SCAN+rVV10, each defect's best at each charge that it held. A relaxation stops, often at its first step in the second functional, once it is predicted to gain under 4 meV more in the first or 8 meV in the second, and that gain is counted. One that runs out of steps may have up to 50 meV left. The size correction (after Kumagai and Oba) uses a static permittivity of 8 to 28 by axis.", "A limit is the Fermi level at which the first of these native defects costs nothing, and says nothing of whether a dopant dissolves or is shallow.", "The remaining notes are on the crystal's structure and ground state.", "Without spin–orbit coupling, a narrow gap in r²SCAN+rVV10 of a compound of Sb, Te, Hg or Tl can be too wide as well as too narrow."], "values": {"host_band_gap_eV": 1.33, "p_type_limit_above_valence_band_eV": 0.01, "n_type_limit_below_conduction_band_eV": 0.37, "growth_for_these_limits": "the best for each doping"}, "structure": {"cell": {"a": 7.237, "b": 4.044, "c": 9.69, "beta": 90.37}, "sites": [["Y", "2e", 0.0745, 0.25, 0.1839], ["Sb", "2e", 0.4128, 0.25, 0.7979], ["Se", "2e", 0.1, 0.25, 0.6569], ["Se", "2e", 0.4211, 0.25, 0.3424], ["Se", "2e", 0.7718, 0.25, 0.9921]], "relaxed_in": "r²SCAN+rVV10", "starting_structure": "a calculated one from the Alexandria database"}, "ground_state": {"method": "r²SCAN+rVV10", "program": "our DFT code", "energy_above_hull_meV_per_atom": 30, "magnetic_order": "none"}, "notes_on_the_results": {"notes": ["Aligned by the mean electrostatic potential, HSE06's valence-band top lies 0.14 eV below r²SCAN+rVV10's, and its conduction-band bottom 0.16 eV above r²SCAN+rVV10's, whose gap is 1.03 eV with the supercell's settings. These values leave out spin–orbit coupling, which narrows the ground state's gap by 0.05 eV. The chemical potentials are bounded by the crystal's competing phases, calculated in our DFT code with r²SCAN+rVV10 at 0 K. Any lower form of its own formula is ignored. These energies put the crystal 30 meV per atom above its competing phases of other formulas, so it is taken as level with them, which narrows the chemical potentials' range or fixes them.", "p-type limit: 0.01 eV, counted from the valence-band top into the gap. With the Fermi level there, interstitial Y (3+) costs nothing. By HSE06's edges that is too near the edge to tell whether p-type doping is hindered. This is with chemical potentials, counted from the elements at 0 K, of −5.13 eV for Y, −0.37 eV for Sb and −0.23 eV for Se, in equilibrium with solid Sb₂Se₃ from the Materials Project, solid Y₂Se₃ from the Materials Project and solid Y₈Se₁₅ (structure by analogy). The limit depends on how stable solid Y₈Se₁₅ really is, for which only a predicted structure was used.", "In that growth, with the Fermi level at the valence-band top, the formation energies, in the order in which the donors would pin it, are −0.03 eV for interstitial Y (3+), 0.18 eV for interstitial Sb (3+), 2.66 eV for Y on Se (5+), 1.12 eV for the Se vacancy (2+), 1.22 eV for interstitial Sb (2+, spin 1/2), 2.50 eV for Y on Se (4+, spin 1/2), 2.48 eV for Y on Se (3+), 4.16 eV for interstitial Sb (5+), 1.37 eV for Se on Sb (+), 2.88 eV for Y on Se (2+, spin 1/2), 1.45 eV for Se on Y (+), 1.72 eV for the Se vacancy (+, spin 1/2) and 4.20 eV for Y on Se (+). Where a defect costs more at a greater charge, by these energies it never takes that charge with the Fermi level in the gap. For a lower form of Y on Se (+) there is only a rough estimate from PBEsol, by which it would pin the Fermi level later. Interstitial Y (3+) has 6 Se at 2.81 to 2.87 Å.", "n-type limit: 0.37 eV, counted from the conduction-band bottom into the gap. With the Fermi level there, the Y vacancy (3−) costs nothing. This is with chemical potentials, counted from the elements at 0 K, of −4.76 eV for Y, 0.00 eV for Sb and −0.48 eV for Se, in equilibrium with elemental Sb, solid Sb₂Se₃ from the Materials Project and solid Y₂Se₃ from the Materials Project.", "In that growth, with the Fermi level at the conduction-band bottom, the formation energies, in the order in which the acceptors would pin it, are −1.10 eV for the Y vacancy (3−), −0.62 eV for the Sb vacancy (3−), −0.41 eV for Se on Y (3−), 0.17 eV for Se on Y (5−), 0.26 eV for Se on Y (4−, spin 1/2), 0.15 eV for interstitial Se (2−), 0.56 eV for Se on Y (2−, spin 1/2), 0.41 eV for Sb on Se (−), 1.93 eV for the Se vacancy (2−), 3.40 eV for Y on Se (3−), 1.18 eV for Se on Y (−), 1.18 eV for interstitial Se (−, spin 1/2), 1.63 eV for the Se vacancy (−, spin 1/2) and 3.23 eV for Y on Se (−). Where a defect costs more at a greater charge, by these energies it never takes that charge with the Fermi level in the gap. Around the Y vacancy (3−), its 6 nearest Se (at first 2.84 to 2.93 Å away) move about 0.1 Å outwards.", "Interstitial Sb (4+), Se on Y (3+), Se on Y (2+), Sb on Y (2+) and Sb on Y (+) are left out, since each doesn't hold that charge here, and takes electrons from the valence band or from distant atoms. Y on Se (2−) is left out, since it doesn't hold that charge here, and gives electrons to the conduction band or to distant atoms. Whether a defect holds a charge was tested only in PBEsol or r²SCAN, so a state that is left out might be held with the Fermi level between r²SCAN's band edge and HSE06's. The p-type limit lies beyond r²SCAN's own band edge, so such a state could pin the Fermi level sooner. A hole or an electron in a wide orbital that is made of a band's own states is taken to move with that band's edge from r²SCAN to HSE06. The formation energies above include that change, which is 0.29 eV for interstitial Sb (5+), 0.16 eV for interstitial Sb (2+, spin 1/2), 0.31 eV for the Se vacancy (2−), 0.14 eV for interstitial Se (−, spin 1/2) and 0.14 eV for Se on Y (2−, spin 1/2)."]}, "run_times": {"this_property": ["Our DFT code, r²SCAN single point, 2 runs (10 atoms): 13 s (36 k-points) and 20 s (140 k-points) on 4 vCPUs (AMD EPYC).", "Our DFT code, r²SCAN single point with band energies (10 atoms, 36 k-points, bands at 86 k-points): 12 s on 16 vCPUs (AMD EPYC).", "Our DFT code, r²SCAN single point with band energies, 2 runs (10 atoms, 36 k-points): 12 s (bands at 22 k-points) and 22 s (bands at 29 k-points) on 4 vCPUs (AMD EPYC).", "Our DFT code, HSE06 single point with band energies (10 atoms, 72 k-points, bands at 3 k-points): 4.0 min on 16 vCPUs (Intel Xeon).", "Our DFT code, r²SCAN single point with band energies (10 atoms, 72 k-points, bands at 4 k-points): 11 s on 4 vCPUs (Intel Xeon 6975P-C).", "Our DFT code, r²SCAN DFPT Γ-point phonons, permittivity and Born charges with their ground state (10 atoms, 96 k-points, further k-points of its own for the field's response): 68 s on 16 vCPUs (AMD EPYC).", "pydefect, finite-size charge corrections, 103 runs: 2 to 4 s each on 4 vCPUs (AMD EPYC), summing to 4.2 min.", "Its runs, timed or not, include those on the perfect crystal, and any on an element, but not those behind its hull of competing phases."]}}